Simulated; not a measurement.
{"formula": "CrPd4Au3", "space_group": "Pmma", "property": "relaxed structure and formation energy", "method": {"name": "r²SCAN", "program": "dft", "known_error": "On magnetic metals in our tests, it missed measured formation enthalpies by 0.08 eV per atom and volumes by 2% on average. Its competing phases and elements may have used any of our builds. Put on one zero, their energies agreed within 0.13 meV per atom in nine of ten, but about one magnetic run in fifty ended in another state."}, "notes": ["A learned potential took the relaxation's first steps, and DFT finished it. No distortion of lower symmetry was looked for, except any that an order of spins or orbitals brings, so the crystal may be unstable against one.", "The values with spin–orbit coupling rest on a further run, with no atom moved and the spins started along c. All the others leave it out.", "The hull is built from a list of measured and predicted phases of these elements, in the same method. Most of those were relaxed by a learned potential and then loosely by DFT, which in a few left the potential's cell as it was.", "In our tests the cohesive energies of 22 transition metals missed by 0.4 eV per atom on average, and a compound carries its elements' errors in proportion.", "The states at the Fermi level are averaged over about 0.1 eV.", "A label such as Pd1 counts that element's sites, in the structure's order.", "The formation energy is relative to antiferromagnetic bcc Cr, fcc Pd (ferromagnetic in r²SCAN, unlike the real metal; the moments lower that metal by about 10 meV per Pd atom) and fcc Au.", "Our list of phases has no other structure of this formula, so none was compared.", "r²SCAN puts the magnetic metals Cr, Fe and Co too low in energy beside many of their compounds, so one that has been made can seem unstable, most of all where that element is among its competing phases. In our tests, the formation energies of CoSb, Co₂P, Zr₂Co, HfCo₂, FeGe, FeSi and Cr₃Si lay about 0.1 to 0.2 eV per atom above measured ones, but those of Pt's alloys with Cr or Fe (CrPt₃, FePt, FePt₃ and Fe₃Pt) lay about as far below.", "r²SCAN can give a metal moments that are too large, or that the real one lacks, and can choose the wrong order."], "values": {"formation_energy_eV_per_atom": -0.123, "energy_above_hull_meV_per_atom": 27, "cohesive_energy_eV_per_atom": 3.89, "band_gap_eV": 0.0, "states_at_fermi_level_per_eV_per_atom": 0.71, "unenhanced_sommerfeld_coefficient_mJ_per_K2_per_mol_of_atoms": 1.67, "density_g_per_cm3": 13.97, "volume_Å3_per_atom": 15.88, "magnetic_order": "antiferromagnetic", "kind_of_order_is_decided_in_this_method": true, "net_moment_μB_per_formula_unit": 0.0, "formation_energy_with_spin_orbit_eV_per_atom": -0.131, "band_gap_with_spin_orbit_eV": 0.0, "states_at_fermi_level_with_spin_orbit_per_eV_per_atom": 0.71, "dimensions_of_bonding": 3, "is_polar": false, "nearest_neighbours_Å": {"Cr–Pd": 2.77, "Pd–Au": 2.78}, "neighbours": {"Cr": "8 Pd (4 at 2.77 and 4 at 2.78 Å) and 4 Au (2 at 2.87 and 2 at 2.90 Å) [cuboctahedron]", "Pd1": "2 Cr at 2.77 Å, 6 Au (2 at 2.78 and 4 at 2.81 Å) and 4 Pd (1 at 2.83, 2 at 2.87 and 1 at 2.97 Å) [cuboctahedron]", "Pd2": "6 Au (2 at 2.78, 1 at 2.80 and 3 at 2.81 Å), 2 Cr at 2.78 Å and 4 Pd (1 at 2.85, 2 at 2.87 and 1 at 2.95 Å) [anticuboctahedron]", "Au1": "8 Pd at 2.81 Å, 2 Au at 2.88 Å and 2 Cr at 2.90 Å [cuboctahedron]", "Au2": "8 Pd at 2.78 Å, 2 Cr at 2.87 Å and 2 Au at 2.90 Å [anticuboctahedron]", "Au3": "8 Pd (2 at 2.80 and 6 at 2.81 Å) and 4 Au (2 at 2.88 and 2 at 2.90 Å) [anticuboctahedron]"}, "lowest_mixture_of_other_formulas": [{"formula": "PdAu", "space_group": "I4_1/amd", "share_of_atoms": 0.5, "formation_energy_eV_per_atom": -0.111, "structure_is_from": "our own calculations"}, {"formula": "CrPd2Au", "space_group": "P4/mmm", "share_of_atoms": 0.5, "formation_energy_eV_per_atom": -0.19, "structure_is_from": "Alexandria"}], "energy_above_that_mixture_meV_per_atom": 27}, "structure": {"cell": {"a": 9.193, "b": 5.8, "c": 4.766}, "sites": [["Cr", "2a", 0, 0, 0], ["Pd", "4h", 0, 0.2439, 0.5], ["Pd", "4k", 0.25, 0.2454, 0.1377], ["Au", "2b", 0, 0.5, 0], ["Au", "2e", 0.25, 0, 0.6377], ["Au", "2f", 0.25, 0.5, 0.6361]], "relaxed_in": "r²SCAN", "before_relaxation": {"source": "a calculated one from the Alexandria database", "space_group": "Pmma", "cell": {"a": 9.268, "b": 5.849, "c": 4.807}, "sites": [["Cr", "2a", 0, 0, 0], ["Pd", "4h", 0, 0.2425, 0.5], ["Pd", "4k", 0.25, 0.2443, 0.1385], ["Au", "2b", 0, 0.5, 0], ["Au", "2e", 0.25, 0, 0.6394], ["Au", "2f", 0.25, 0.5, 0.6365]]}}, "run_times": {"relaxation_and_ground_state": ["The learned potential PET-OMat, first guess at the structure, which DFT may not use (16 atoms): 9 s on 4 vCPUs (AMD EPYC).", "r²SCAN single point (16 atoms, 36 k-points, spin-polarised): 40 s on 4 vCPUs (Intel Xeon).", "r²SCAN single point, 15 runs (spin-polarised): from 16 s (16 atoms, 180 k-points, light settings) to 1.7 min (32 atoms, 96 k-points, light settings) on 16 vCPUs, summing to 14 min.", "r²SCAN relaxation, 3 runs (spin-polarised): from 63 s (16 atoms, 144 k-points, 5 steps) to 3.9 min (32 atoms, 192 k-points, 6 steps) on 16 vCPUs, summing to 6.2 min.", "r²SCAN single point with band energies (32 atoms, 192 k-points, bands at 102 k-points, spin-polarised): 4.6 min on 16 vCPUs (Intel Xeon).", "r²SCAN single point with density of states (32 atoms, 48 k-points, 384-point k-mesh for the density of states, spin-polarised): 2.5 min on 16 vCPUs (Intel Xeon).", "r²SCAN+SOC single point with density of states (32 atoms, 48 k-points, 384-point k-mesh for the density of states): 14 min on 16 vCPUs (Intel Xeon).", "Together these used 11 vCPU-hours."]}}